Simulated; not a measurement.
{"formula": "Ca4Au5Zn2", "space_group": "P2/m", "property": "optical response and colour of a metal", "method": {"name": "r²SCAN", "program": "dft", "known_error": "In our tests on 21 metals, its reflectance near 633 nm missed the measured one by 4 percentage points in the median, but by 19 to 28 in copper, TiN and AuAl₂, and in an earlier test by 38 in VN."}, "notes": ["The spectrum is that of independent particles, without local fields or spin–orbit coupling. The free electrons' damping isn't calculated, but taken as 0.1 eV. The transitions between bands are smeared by 0.1 eV, and their lifetimes, which would smooth peaks and dips, are left out.", "A reflectance is a flat surface's at normal incidence, and the colour is that of its mirror reflection in daylight. They and ε are means over polarisations. The film is free-standing and has that mean ε, and the sunlight is AM1.5G. The sphere is far smaller than the wavelength, and a value for a range is a mean over photon energy.", "r²SCAN puts the filled d bands of Au too high, so any transitions from them begin too low, in a true metal by some tenths of an eV.", "The lowest plasmon is taken as the first energy at which ε₁ rises through zero with an ε₂ under 2, or under 5 if that zero is sharp. The strongest peak of energy loss can lie far higher. Over 8 eV ε₁ often grazes zero, so the plasmon can be many eV wide, and another zero could have counted. Its energy hasn't been tested against measurement."], "values": {"unscreened_plasma_energy_of_free_electrons_eV": 4.56, "least_unscreened_plasma_energy_over_polarisations_eV": 4.07, "polarisation_of_plasmon_and_onset": "in the direction in which the crystal conducts best", "lowest_plasmon_eV": 10.12, "interband_onset_eV": null, "reflectance_percent": {"450 nm": 57, "550 nm": 57, "633 nm": 60, "650 nm": 61}, "permittivity_at_633_nm": {"ε1": -10, "ε2": 11}, "interband_ε2": {"0.5 eV": 83, "0.75 eV": 44, "1 eV": 26, "1.25 eV": 20, "1.5 eV": 16, "2 eV": 11, "3 eV": 5.3, "5 eV": 4.8}, "plasmonic_quality_−ε1/ε2_at_633_nm": 0.88, "colour_CIELAB": {"L*": 80, "a*": 1, "b*": 0, "C*": 2}, "sunlight_absorbed_by_an_opaque_piece_percent": 32, "daylight_through_a_10_nm_film_percent": 39, "width_of_hyperbolic_range_eV": 0.0, "absorption_of_a_small_sphere_in_water_um2_per_um3": {"400 to 700 nm": 26, "700 to 1350 nm": 7.7}, "mean_interband_ε2_from_800_to_2500_nm": 33}, "structure": {"cell": {"a": 7.399, "b": 4.01, "c": 8.441, "beta": 90.99}, "sites": [["Ca", "2m", 0.2248, 0, 0.372], ["Ca", "2m", 0.2735, 0, 0.8742], ["Au", "1b", 0, 0.5, 0], ["Au", "2n", 0.0853, 0.5, 0.6515], ["Au", "2n", 0.3701, 0.5, 0.1279], ["Zn", "2n", 0.4272, 0.5, 0.6271]], "relaxed_in": "r²SCAN", "starting_structure": "a calculated one from the Alexandria database"}, "ground_state": {"method": "r²SCAN", "program": "dft", "energy_above_hull_meV_per_atom": 70, "magnetic_order": "none"}, "notes_on_the_results": {"notes": ["The free electrons' plasma energy is 4.56 eV (4.9 along b, 4.6 nearly perpendicular to the bc plane and 4.1 at 8° from c). The plasmon is given for light polarised in the direction in which the crystal conducts best. That polarisation's ε₁ first rises through zero at 2.11 eV, but with an ε₂ of 4.5 that is too damped to count as a plasmon. With such a loss a zero counts only if its width is under a fifth of its energy, and this one's width is 1.28 eV. The lowest zero that is sharp, or has little loss, is the plasmon at 10.12 eV.", "Up to 8 eV, the mean ε₂ of the transitions between bands has a local peak of 4.9 at 5.0 eV. For light polarised in the direction in which the crystal conducts best, the ε₂ of the transitions between bands is already over 1 at 0.3 eV, the lowest energy that is looked at, so no onset is given. A clear window, in which it stays under 1 just above the plasmon, is looked for only where the plasmon lies under 5 eV.", "At 633 nm, by axis, ε is −19 + 14i at 30° from a, −10 + 16i at 29° from c and −1.1 + 4.3i along b. Depending on the polarisation, the reflectance runs from 36 to 77%, a contrast of 41 points.", "Between 0.5 and 5 eV, a small sphere of it in water absorbs with its most prominent peak at 3.75 eV, where its cross-section for each volume is 89 μm² per μm³ and ε is −3.0 + 3.0i for the polarisation that absorbs most. The sphere's plasmon needs ε₁ near −3.5 and a small ε₂.", "From 2.11 eV to 6.55 eV, ε₁ is negative for one polarisation and positive for another, and that is the widest of several such stretches. But to count as hyperbolic it has to be larger in size than ε₂ in both, and no such range is 0.05 eV wide. Within that stretch it comes nearest at 3.98 eV, where ε is −1.9 + 3.1i along c and 2.5 + 4.0i along b."]}, "run_times": {"this_property": ["r²SCAN single point with independent-particle optics (11 atoms, 240 k-points, 120-point k-mesh for the optics, 173 bands, k·p interpolation between the k-points): 60 s on 16 vCPUs (Intel Xeon)."]}}